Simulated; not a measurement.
{"material": "amorphous SiO₂/largely crystalline HfO₂ with an oxide layer of 50% Ce and 50% Mg", "family": "dipole layers between amorphous silica and largely crystalline hafnia", "design": {"dopant": "Ce", "codopant": "Mg", "share": 50}, "added_cations_1e14_per_cm2": {"Ce": 3.63, "Mg": 3.63}, "method": "Learned potentials made this structure. NEP89 quenched the two films, and PET-MAD relaxed them, and then, with every mass set to 25 u, melted the middle of the stack at 5000 K, held it at 3200 K for 4.5 ps, cooled it to 1400 K in 9 ps and then to 100 K, and relaxed it. r²SCAN at 500 eV (PAW, Γ point, dipole correction) then relaxed it for up to 12 steps, towards 0.12 eV/Å. Atoms tagged 0 stayed where the potentials put them, and those tagged 2 moved as one body. The undoped stacks' and crystalline oxides' values were calculated beforehand in the DFT code, with the same PAW files. A threshold shift is the vacuum step of a blank, which is the same stack with a layer of HfO₂, less this stack's.", "check_against_measurements": "This method missed its check: for six elements, differences between mean shifts were 0.32 V off, where 0.25 was allowed and predicting no change gives 0.44. That supports a large change's direction, and not its size. The other quantities are unchecked. No measured shift was compared for Ce.", "limits": "There is no silicon channel, gate metal or fixed charge, and the layer was put at the interface by hand. The potentials have no explicit long-range electrostatics. PET-MAD's energies favour large dipoles more than r²SCAN's do, so it probably exaggerates differences between layers. The slab's free faces can set its gap. The melt's height is fixed by an assumed volume for each oxide, which the added thickness mostly repeats.", "note": "This is one small glass. Its step scatters from glass to glass by 0.6 to 1.2 V, depending on the layer, so only the mean of many is a prediction. A state's shares are as the DFT code divides it among the atoms, and another division would give other shares.", "zero_of_the_shifts": "The blank only adds HfO₂ to HfO₂, which should shift nothing, yet its vacuum step lies 0.26 ± 0.05 V from that of the stack with no layer, for an unknown cause. So the zero of these shifts is unsure by about that much, and those from the blank were mostly more negative than the measured ones.", "threshold_shift_of_all_cells_V": {"mean": -0.422, "standard_error": 0.064, "cells": 125, "mean_from_the_stack_with_no_layer": -0.147}, "r2SCAN": {"vacuum_step_hafnia_less_silica_eV": 0.178, "slab_gap_eV": 0.751, "highest_filled_state_shares": {"O": 0.95, "Si": 0.0, "Hf": 0.05, "Mg": 0.0, "Ce": 0.0}, "lowest_empty_state_shares": {"O": 0.04, "Si": 0.0, "Hf": 0.0, "Mg": 0.0, "Ce": 0.96}, "threshold_shift_V": -1.062, "largest_force_left_eV_per_angstrom": 0.232, "dopants": {"Ce": {"effective_coordination_number": 4.46, "oxygen_bond_angstrom": 2.205, "share_of_its_oxygens_on_Si": 0.32, "share_of_its_oxygens_on_Hf": 0.74}, "Mg": {"effective_coordination_number": 4.85, "oxygen_bond_angstrom": 2.056, "share_of_its_oxygens_on_Si": 0.3, "share_of_its_oxygens_on_Hf": 0.7}}, "Si_O_Si_bridges": 45, "oxygens_on_one_Si": 7, "O_O_bonds": 0}, "structure_from_the_learned_potentials": {"cell_angstrom": [10.5, 10.5, 29.0], "elements": "O Si O O O O Si O O O Si O O Si O O Si Si Si O O Si O O O Si Si O Si O O O Si O O Si Si O O Si O Si O Si O O O O Si Si O O Si O O Si O O Si O O O O O O O Si O O O Si O O O Hf O O O O O Hf O O Hf O O Hf O O O Hf O O O Hf O O O Hf O Hf O O O O O O O O O O O Hf O O Hf Hf Hf O O Hf O O Hf Hf Hf Hf Hf Hf Hf O O O Hf Hf Hf O O O O O O Hf O O O Mg Ce O O Ce Mg O O O Ce Mg O O Mg O O Ce O", "tags": "01001000101100110111010010110011010010011000100000010010000101110110111111221222111211221221211221211122211212222211212222212122211111112111121211111111111111111111", "positions_angstrom": [[7.891, 5.193, 6.638], [9.458, 1.879, 11.091], [6.822, 0.282, 8.368], [1.609, 0.13, 8.318], [2.276, 1.144, 10.391], [0.536, 1.276, 6.197], [8.693, 3.921, 7.302], [8.406, 7.182, 8.339], [3.11, 9.668, 11.97], [0.491, 7.145, 8.232], [8.79, 4.788, 10.372], [7.865, 1.937, 10.201], [2.058, 3.404, 5.688], [9.74, 7.282, 9.278], [9.736, 6.128, 10.416], [6.866, 8.844, 10.337], [4.563, 2.6, 8.577], [2.061, 8.396, 11.694], [2.61, 3.866, 14.091], [7.272, 5.228, 10.664], [5.439, 8.671, 8.071], [9.565, 9.306, 11.433], [3.94, 5.146, 5.549], [1.858, 6.798, 5.959], [2.848, 5.168, 10.218], [4.308, 0.776, 6.248], [5.887, 5.863, 11.157], [8.881, 0.277, 11.559], [6.03, 9.64, 9.222], [7.02, 7.79, 6.165], [6.125, 9.573, 12.761], [4.399, 1.261, 12.212], [7.302, 1.797, 8.634], [9.718, 8.753, 9.92], [4.41, 7.724, 5.804], [0.564, 7.515, 6.635], [6.917, 8.449, 11.94], [9.622, 7.086, 6.007], [4.414, 2.258, 5.499], [3.598, 4.06, 11.15], [9.233, 3.475, 15.584], [1.221, 1.483, 9.121], [6.127, 2.892, 8.674], [3.434, 6.524, 6.285], [9.34, 3.633, 11.373], [3.928, 3.719, 7.622], [5.436, 10.142, 5.891], [4.317, 1.161, 7.84], [8.194, 6.815, 6.759], [3.628, 3.622, 6.033], [8.135, 2.38, 7.35], [2.086, 7.391, 12.897], [0.884, 2.815, 6.617], [3.536, 6.479, 7.895], [10.261, 1.609, 9.694], [1.424, 10.497, 6.696], [8.848, 4.271, 8.863], [2.868, 0.084, 5.96], [5.616, 8.594, 6.454], [0.064, 1.835, 12.355], [0.703, 9.109, 6.378], [6.247, 7.012, 12.232], [5.004, 4.641, 11.754], [4.81, 10.399, 10.05], [10.112, 3.799, 6.529], [4.016, 2.867, 10.088], [3.424, 6.536, 9.532], [1.507, 2.741, 8.134], [4.985, 6.595, 10.018], [8.518, 8.375, 12.27], [3.62, 0.47, 11.029], [2.533, 7.76, 10.235], [7.026, 8.589, 16.204], [7.927, 2.449, 13.467], [10.254, 0.572, 21.971], [8.506, 9.956, 21.684], [10.257, 0.639, 19.798], [6.754, 9.634, 23.496], [8.505, 7.232, 21.492], [8.501, 1.982, 21.485], [8.742, 7.414, 16.168], [3.901, 8.423, 14.955], [5.955, 5.2, 17.988], [5.003, 8.486, 23.073], [6.688, 0.543, 19.73], [1.38, 3.618, 18.917], [1.502, 8.488, 23.077], [1.502, 4.71, 21.687], [1.22, 7.748, 18.682], [5.003, 9.957, 21.682], [8.502, 3.233, 23.071], [5.258, 0.551, 17.546], [8.504, 4.707, 21.685], [7.966, 8.668, 19.197], [5.037, 6.592, 19.184], [3.254, 1.941, 23.44], [3.258, 7.192, 23.449], [3.275, 0.691, 14.796], [6.753, 5.821, 21.976], [3.264, 1.036, 19.756], [5.166, 7.64, 16.165], [0.847, 1.539, 17.323], [5.001, 4.709, 21.686], [6.75, 7.193, 23.444], [6.752, 1.941, 23.439], [1.002, 5.338, 17.001], [9.248, 3.338, 18.384], [4.999, 7.234, 21.489], [3.294, 5.835, 19.829], [5.001, 1.983, 21.485], [10.249, 1.94, 23.444], [1.502, 9.958, 21.684], [3.252, 0.572, 21.97], [1.5, 7.236, 21.494], [1.04, 9.476, 15.224], [7.81, 4.774, 18.811], [8.504, 8.486, 23.075], [4.895, 4.624, 16.374], [3.252, 9.634, 23.497], [1.499, 1.985, 21.487], [5.002, 3.233, 23.071], [10.255, 9.632, 23.5], [10.25, 7.19, 23.453], [1.46, 5.752, 18.909], [10.252, 5.823, 21.979], [1.432, 1.708, 19.299], [1.501, 3.236, 23.073], [6.755, 0.57, 21.969], [3.252, 5.824, 21.978], [7.881, 1.954, 15.57], [10.123, 6.94, 14.854], [3.896, 6.333, 17.168], [4.193, 2.903, 17.603], [5.131, 1.888, 19.177], [6.876, 9.79, 18.02], [4.632, 1.632, 15.92], [6.752, 4.382, 23.498], [6.836, 6.095, 19.982], [9.702, 8.721, 17.219], [10.158, 5.92, 19.811], [8.515, 5.952, 17.367], [10.252, 4.381, 23.501], [0.181, 3.497, 16.986], [3.251, 4.382, 23.5], [6.756, 3.089, 19.295], [5.849, 6.012, 15.326], [10.165, 0.018, 16.653], [1.126, 0.611, 14.016], [2.726, 3.655, 12.447], [3.958, 3.35, 14.884], [9.924, 8.295, 19.513], [9.867, 3.171, 13.676], [6.138, 0.911, 14.711], [6.31, 3.092, 16.107], [9.694, 0.918, 14.934], [6.592, 1.321, 12.467], [4.345, 9.872, 13.717], [0.632, 9.279, 11.907], [8.186, 0.743, 17.254], [8.413, 1.761, 19.391], [2.592, 5.393, 14.577], [5.34, 8.303, 18.21], [1.696, 7.255, 15.101], [1.257, 3.084, 14.584]]}, "structure_after_r2SCAN": {"cell_angstrom": [10.5, 10.5, 29.0], "elements": "O Si O O O O Si O O O Si O O Si O O Si Si Si O O Si O O O Si Si O Si O O O Si O O Si Si O O Si O Si O Si O O O O Si Si O O Si O O Si O O Si O O O O O O O Si O O O Si O O O Hf O O O O O Hf O O Hf O O Hf O O O Hf O O O Hf O O O Hf O Hf O O O O O O O O O O O Hf O O Hf Hf Hf O O Hf O O Hf Hf Hf Hf Hf Hf Hf O O O Hf Hf Hf O O O O O O Hf O O O Mg Ce O O Ce Mg O O O Ce Mg O O Mg O O Ce O", "tags": "01001000101100110111010010110011010010011000100000010010000101110110111111221222111211221221211221211122211212222211212222212122211111112111121211111111111111111111", "positions_angstrom": [[7.891, 5.193, 6.638], [9.461, 1.842, 11.054], [6.822, 0.282, 8.368], [1.609, 0.13, 8.318], [2.268, 1.143, 10.379], [0.536, 1.276, 6.197], [8.693, 3.921, 7.302], [8.406, 7.182, 8.339], [3.074, 9.612, 11.903], [0.491, 7.145, 8.232], [8.788, 4.796, 10.362], [7.867, 1.937, 10.192], [2.058, 3.404, 5.688], [9.74, 7.282, 9.278], [9.723, 6.139, 10.421], [6.891, 8.844, 10.314], [4.563, 2.6, 8.577], [2.041, 8.312, 11.688], [2.734, 3.84, 13.916], [7.258, 5.186, 10.664], [5.439, 8.671, 8.071], [9.571, 9.283, 11.437], [3.94, 5.146, 5.549], [1.858, 6.798, 5.959], [2.832, 5.164, 10.116], [4.308, 0.776, 6.248], [5.878, 5.858, 11.136], [8.903, 0.252, 11.524], [6.03, 9.64, 9.222], [7.02, 7.79, 6.165], [6.085, 9.559, 12.695], [4.358, 1.204, 12.173], [7.302, 1.797, 8.634], [9.713, 8.75, 9.915], [4.41, 7.724, 5.804], [0.564, 7.515, 6.635], [6.915, 8.448, 11.912], [9.622, 7.086, 6.007], [4.414, 2.258, 5.499], [3.573, 4.083, 11.061], [9.323, 3.621, 15.136], [1.221, 1.483, 9.121], [6.127, 2.892, 8.674], [3.434, 6.524, 6.285], [9.391, 3.642, 11.321], [3.928, 3.719, 7.622], [5.436, 10.142, 5.891], [4.317, 1.161, 7.84], [8.194, 6.815, 6.759], [3.628, 3.622, 6.033], [8.135, 2.38, 7.35], [2.1, 7.262, 12.84], [0.884, 2.815, 6.617], [3.536, 6.479, 7.895], [10.235, 1.591, 9.629], [1.424, 10.497, 6.696], [8.848, 4.271, 8.863], [2.868, 0.084, 5.96], [5.616, 8.594, 6.454], [0.13, 1.818, 12.233], [0.703, 9.109, 6.378], [6.27, 7.001, 12.2], [4.955, 4.66, 11.714], [4.793, 10.369, 10.026], [10.112, 3.799, 6.529], [4.012, 2.854, 10.072], [3.421, 6.552, 9.512], [1.507, 2.741, 8.134], [4.983, 6.605, 10.002], [8.508, 8.371, 12.285], [3.588, 0.42, 10.99], [2.51, 7.752, 10.194], [6.964, 8.654, 15.723], [7.997, 2.444, 13.187], [10.363, 0.402, 21.513], [8.616, 9.786, 21.226], [10.359, 0.55, 19.285], [6.864, 9.464, 23.038], [8.614, 7.062, 21.034], [8.611, 1.813, 21.027], [8.644, 7.421, 15.661], [3.796, 8.403, 14.733], [5.863, 5.18, 17.527], [5.113, 8.317, 22.615], [6.774, 0.453, 19.33], [1.326, 3.525, 18.477], [1.612, 8.318, 22.619], [1.612, 4.54, 21.229], [1.147, 7.548, 17.942], [5.112, 9.787, 21.224], [8.612, 3.064, 22.613], [5.357, 0.464, 17.204], [8.613, 4.538, 21.227], [7.862, 8.534, 18.914], [5.119, 6.567, 18.828], [3.364, 1.771, 22.982], [3.367, 7.022, 22.991], [3.315, 0.635, 14.687], [6.863, 5.651, 21.518], [3.34, 0.875, 19.316], [5.165, 7.663, 15.844], [0.992, 1.466, 16.86], [5.11, 4.539, 21.227], [6.86, 7.023, 22.986], [6.862, 1.772, 22.98], [1.156, 5.235, 16.557], [9.171, 3.24, 17.707], [5.109, 7.064, 21.031], [3.396, 5.719, 19.394], [5.11, 1.813, 21.027], [10.359, 1.77, 22.986], [1.612, 9.788, 21.226], [3.362, 0.402, 21.512], [1.609, 7.066, 21.036], [1.048, 9.414, 15.128], [7.692, 4.641, 18.179], [8.614, 8.316, 22.617], [4.79, 4.687, 15.877], [3.361, 9.464, 23.039], [1.609, 1.815, 21.029], [5.111, 3.064, 22.612], [10.364, 9.463, 23.042], [10.36, 7.021, 22.995], [1.577, 5.649, 18.493], [10.362, 5.654, 21.52], [1.533, 1.608, 18.863], [1.611, 3.066, 22.615], [6.864, 0.4, 21.511], [3.361, 5.654, 21.519], [7.99, 2.108, 15.372], [10.23, 6.922, 14.595], [3.859, 6.39, 16.804], [4.196, 2.836, 17.246], [5.193, 1.762, 18.836], [6.987, 9.721, 17.624], [4.722, 1.625, 15.689], [6.862, 4.212, 23.04], [6.935, 5.924, 19.51], [9.411, 8.754, 16.834], [10.285, 5.779, 19.38], [8.538, 6.124, 17.039], [10.362, 4.211, 23.043], [0.338, 3.42, 16.525], [3.361, 4.212, 23.042], [6.779, 3.0, 18.896], [5.89, 6.05, 14.976], [10.124, 0.021, 16.506], [1.165, 0.613, 13.995], [2.616, 3.693, 12.286], [4.143, 3.184, 14.421], [9.792, 7.972, 19.01], [9.987, 3.325, 13.318], [6.302, 0.97, 14.495], [6.38, 3.188, 15.826], [9.731, 0.94, 14.762], [6.57, 1.318, 12.386], [4.294, 9.839, 13.55], [0.624, 9.203, 11.92], [8.224, 0.772, 16.972], [8.474, 1.711, 18.952], [2.999, 5.282, 14.565], [5.402, 8.274, 17.839], [1.735, 7.222, 15.145], [1.36, 3.136, 14.46]]}, "run_times": ["melt and quench of 2 cells with the learned potential PET-MAD, 64 runs (164 atoms): 2,116 to 5,305 s each on 4 vCPUs (AMD EPYC, Intel Xeon).", "r²SCAN relaxation, 128 runs (164 atoms): 418 to 20,547 s each on 16 vCPUs (AMD EPYC, Intel Xeon).", "HSE06 single point, 4 runs (164 atoms): 503 to 865 s each on 16 vCPUs (AMD EPYC, Intel Xeon)."]}